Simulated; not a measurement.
{"formula": "Ca2MnH6", "space_group": "Fm-3m", "property": "refractive index and optical absorption", "method": {"name": "r²SCAN by independent particles, moved to HSE06's gap, without excitons, local fields, phonons or spin–orbit coupling", "program": "dft", "known_error": "We have no test on magnets, and in our tests on 54 other crystals with direct gaps over 1.2 eV, it missed the refractive index measured below the gap by 3% on average."}, "notes": ["HSE06 can hold up moments and open a false gap in a compound that is really a metal, as many with one d electron or a mixed valence are.", "The onsets share the error of HSE06's gap. In our tests on 44 magnetic insulators of 3d metals, HSE06 missed the measured gap, mostly an edge of absorption, by 0.7 eV on average, and was usually too wide.", "The remaining notes are on the crystal's structure and ground state.", "r²SCAN can choose the wrong magnetic order, or give one to a crystal that really has none."], "caution": "Some of these results are doubtful; see the notes after them.", "values": {"refractive_index_at_long_wavelengths": 2.01, "electronic_permittivity": 4.02, "refractive_index_at_589_nm": 2.06, "abbe_number": null, "onset_of_direct_absorption_at_1_per_μm_eV": 3.33, "onset_of_direct_absorption_at_10_per_μm_eV": 4.38, "direct_absorption_at_589_nm_per_μm": 0, "efficiency_of_an_ideal_solar_cell_0.5_μm_thick_by_direct_absorption_percent": 3.0}, "structure": {"cell": {"a": 7.077}, "sites": [["Ca", "8c", 0.25, 0.25, 0.25], ["Mn", "4a", 0, 0, 0], ["H", "24e", 0.2331, 0, 0]], "relaxed_in": "r²SCAN", "starting_structure": "a calculated one, made by putting other elements into a structure from the Materials Project or the Crystallography Open Database and relaxing it with the learned potential PET-OMat"}, "ground_state": {"method": "r²SCAN", "program": "dft", "energy_above_hull_meV_per_atom": 0, "magnetic_order": "antiferromagnetic"}, "notes_on_the_results": {"notes": ["Every transition is moved up by 1.58 eV, which makes the least direct gap 2.14 eV, as in HSE06. That is also its band gap.", "The transition across r²SCAN's least direct gap is forbidden or nearly so: its Kane energy 2|p|²/m is under 0.01 eV. No transition at that point up to 3.0 eV higher has a mean Kane energy of 1 eV.", "Direct absorption that is under 1 per μm, but can still matter in a thick piece, begins at the least direct gap of 2.14 eV.", "The polarisations' onsets lie close together: their spread, from where one reaches 1 per μm to where all do, is 0.03 eV.", "Up to 9 eV, the mean ε₂, smoothed by 0.1 eV, has peaks of 2.7 at 5.5 eV and 7.7 at 7.8 eV.", "The mean index rises by 0.0475 from 656 to 486 nm, for an Abbe number of 22.4, which doesn't count, since the crystal absorbs at or near those wavelengths.", "Sunlight (AM1.5G) offers 11.7 mA/cm² above the band gap of 2.14 eV, of which a film 500 nm thick on a mirror, with no reflection at its front, absorbs 1.8. With only the radiative loss of a perfect absorber with that gap, a film's efficiency would be 3.0%. That is as uncertain as the absorption near the edge.", "The shift exceeds the gap that it corrects, so the strength of the absorption near the edge is uncertain. Where that absorption is strong, the index is uncertain too, even at long wavelengths. In a magnet one shift for all transitions is crude, and those within an ion's own shell, which colour many such crystals, are missing. Its magnetic order, with its orbitals, has less symmetry than the given structure, and so adds to any difference between polarisations. Domains, or warmth, would average that part out.", "The order of its spins splits polarisations that the given structure makes alike, so the spread of the onsets is unsure, and the birefringence may owe something to that order.", "The remaining notes are on the crystal's structure and ground state.", "In its magnetic order, a distortion strains the crystal by up to 2.1% and shifts atoms by up to 0.04 Å, which is averaged out in the structure that is given.", "Without a U, the gap in r²SCAN of a compound with moments on an open d shell can be several times too narrow."]}, "run_times": {"this_property": ["HSE06 single point with band energies (18 atoms, 75 k-points, bands at 5 k-points, spin-polarised): 19 s on 16 vCPUs (AMD EPYC).", "r²SCAN single point with independent-particle optics (18 atoms, 216 k-points, 115 bands, k·p interpolation between the k-points, spin-polarised): 84 s on 4 vCPUs (AMD EPYC).", "r²SCAN single point with independent-particle optics (18 atoms, 216 k-points, 1 k-point for the optics, 53 empty bands, spin-polarised): 28 s on 4 vCPUs (Intel Xeon).", "Together these used 13 vCPU-minutes."]}}